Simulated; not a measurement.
{"formula": "BaHfWN4", "space_group": "P2_1/m", "property": "spin–orbit splittings at the band edges", "method": {"name": "r²SCAN with spin–orbit coupling", "program": "dft", "known_error": "In our tests on 11 semiconductors with no atom heavier than tellurium, r²SCAN's split-off energies were typically 5% under the measured ones (in Carrier and Wei, arXiv:cond-mat/0403409), while its gaps are usually too narrow, and its spin splittings have had only one test against measurement (Sakano et al., arXiv:1205.3005)."}, "notes": ["The bands, and so the gap, were made self-consistent with spin–orbit coupling, with no atom moved.", "The crystal has an inversion, which with time reversal keeps every level twofold, so no band's spins are split.", "Coordinates of k are in the reciprocal axes of the conventional cell.", "The remaining notes are on the crystal's structure and ground state.", "The gap in r²SCAN is typically 20 to 30% too narrow, by our tests."], "structure": {"cell": {"a": 5.732, "b": 5.887, "c": 7.403, "beta": 108.99}, "sites": [["Ba", "2e", 0.2188, 0.25, 0.4399], ["Hf", "2e", 0.3211, 0.25, 0.9681], ["W", "2e", 0.7738, 0.25, 0.8477], ["N", "2e", 0.0061, 0.25, 0.0779], ["N", "2e", 0.975, 0.25, 0.6949], ["N", "4f", 0.4579, 0.5124, 0.1746]], "relaxed_in": "r²SCAN", "starting_structure": "a calculated one from the Alexandria database"}, "values": {"r²SCAN_gap_without_the_coupling_eV": 2.39, "r²SCAN_gap_with_the_coupling_eV": 2.39, "valence_top_at": "near k = (0.33, 0, −0.17)", "conduction_bottom_at": "near k = (0.39, 0, 0.01)", "valence_spin_splitting_meV": 0, "valence_spin_splitting_coefficient_α_eV_Å": 0, "conduction_spin_splitting_meV": 0, "conduction_spin_splitting_coefficient_α_eV_Å": 0}, "ground_state": {"method": "r²SCAN", "program": "dft", "energy_above_hull_meV_per_atom": 72, "magnetic_order": "none"}, "notes_on_the_results": {"notes": ["Without the coupling, neither edge is a threefold level that lies clear of the other bands, so no split-off energy is given."]}, "run_times": {"this_property": ["r²SCAN+SOC single point with band energies (14 atoms, 40 k-points, with a search for the band edges over many further k-points): 17 s on 16 vCPUs (AMD EPYC)."]}}